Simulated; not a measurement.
{"material": "amorphous SiO₂/largely crystalline HfO₂ with an oxide layer of 75% Sr and 25% Nd", "family": "dipole layers between amorphous silica and largely crystalline hafnia", "design": {"dopant": "Nd", "codopant": "Sr", "share": 75}, "added_cations_1e14_per_cm2": {"Nd": 1.81, "Sr": 5.44}, "method": "Learned potentials made this structure. NEP89 quenched the two films, and PET-MAD relaxed them, and then, with every mass set to 25 u, melted the middle of the stack at 5000 K, held it at 3200 K for 4.5 ps, cooled it to 1400 K in 9 ps and then to 100 K, and relaxed it. r²SCAN in our DFT code at 500 eV (PAW, Γ point, dipole correction) then relaxed it for up to 12 steps, towards 0.12 eV/Å. Atoms tagged 0 stayed where the potentials put them, and those tagged 2 moved as one body. The undoped stacks' and crystalline oxides' values were calculated beforehand in our DFT code, with the same PAW files. A threshold shift is the vacuum step of a blank, which is the same stack with a layer of HfO₂, less this stack's. The learned potential is poor for open 4f shells, so it melted La in place of Nd, and only the DFT relaxation tells the two apart. There Nd is trivalent, with its 4f electrons held in the core, so their levels are left out of the gap.", "check_against_measurements": "This method missed its check: for six elements, differences between mean shifts were 0.32 V off, where 0.25 was allowed and predicting no change gives 0.44. That supports a large change's direction, and not its size. The other quantities are unchecked. No measured shift was compared for Nd. Measured with Sr alone, in other stacks: the most negative of five caps of unknown dose (Kirsch et al., Applied Physics Letters, 2008), whose shifts were 0.25 to 0.6 V in size (Sivasubramani et al., VLSI Symposium 2007).", "limits": "There is no silicon channel, gate metal or fixed charge, and the layer was put at the interface by hand. The potentials have no explicit long-range electrostatics. PET-MAD's energies favour large dipoles more than r²SCAN's do, so it probably exaggerates differences between layers. The slab's free faces can set its gap. The melt's height is fixed by an assumed volume for each oxide, which the added thickness mostly repeats.", "note": "This is one small glass. Its step scatters from glass to glass by 0.6 to 1.2 V, depending on the layer, so only the mean of many is a prediction. A state's shares are as our DFT code divides it among the atoms, and another division would give other shares.", "caution": "Some of these results are doubtful; see the notes after them.", "zero_of_the_shifts": "The blank only adds HfO₂ to HfO₂, which should shift nothing, yet its vacuum step lies 0.26 ± 0.05 V from that of the stack with no layer, for an unknown cause. So the zero of these shifts is unsure by about that much, and those from the blank were mostly more negative than the measured ones.", "threshold_shift_of_all_cells_V": {"mean": -0.955, "standard_error": 0.083, "cells": 128, "mean_from_the_stack_with_no_layer": -0.69}, "r2SCAN": {"vacuum_step_hafnia_less_silica_eV": -0.317, "slab_gap_eV": 4.197, "highest_filled_state_shares": {"Si": 0.0, "O": 0.95, "Hf": 0.04, "Nd": 0.0, "Sr": 0.0}, "lowest_empty_state_shares": {"Si": 0.13, "O": 0.66, "Hf": 0.04, "Nd": 0.02, "Sr": 0.15}, "threshold_shift_V": -1.284, "largest_force_left_eV_per_angstrom": 0.062, "dopants": {"Nd": {"effective_coordination_number": 5.57, "oxygen_bond_angstrom": 2.394, "share_of_its_oxygens_on_Si": 0.18, "share_of_its_oxygens_on_Hf": 0.82}, "Sr": {"effective_coordination_number": 4.29, "oxygen_bond_angstrom": 2.443, "share_of_its_oxygens_on_Si": 0.37, "share_of_its_oxygens_on_Hf": 0.68}}, "Si_O_Si_bridges": 44, "oxygens_on_one_Si": 8, "O_O_bonds": 0}, "structure_from_the_learned_potentials": {"cell_angstrom": [10.5, 10.5, 29.0], "elements": "Si Si Si Si O Si O O O O O O O O Si O Si O O O O Si Si O Si O Si Si O Si O Si O O Si O O Si Si O Si O O O Si O Si O O O O O O O O Si O O O Si O O O O O O Si O O O Si O O O O Hf Hf Hf O O Hf O Hf O Hf O O Hf O O Hf Hf O O Hf Hf O O Hf Hf O O O O Hf O O Hf O Hf O O Hf O O O O O O O Hf O O O O Hf Hf O O O O O Hf Hf O O O O O O O O Hf Hf O Nd Sr Sr O O O Sr Sr O O Sr O O Sr Nd O", "tags": "10110101010010101001100110010000001010010001110011011111001011010101111012222222211112211112212111111122111221212121221211121121221112221212222211111111111111111", "positions_angstrom": [[3.068, 0.926, 13.743], [0.029, 0.477, 6.127], [3.989, 1.171, 10.916], [1.241, 1.095, 9.714], [0.359, 4.674, 5.488], [9.173, 2.553, 11.017], [9.82, 3.483, 7.51], [8.154, 1.31, 11.491], [0.684, 6.24, 7.698], [7.323, 9.321, 12.137], [0.181, 1.954, 5.476], [3.672, 9.9, 7.78], [0.17, 7.413, 9.916], [10.15, 7.222, 5.499], [4.379, 3.856, 9.418], [7.643, 7.976, 5.577], [10.358, 6.036, 9.069], [6.54, 6.491, 7.375], [8.519, 3.264, 5.207], [4.535, 10.274, 10.227], [0.248, 8.194, 13.858], [5.299, 6.483, 8.387], [2.772, 0.63, 7.178], [5.183, 8.158, 14.222], [8.447, 10.192, 11.427], [7.267, 3.893, 7.43], [9.726, 9.904, 8.648], [1.217, 7.238, 14.839], [4.418, 3.445, 7.879], [9.18, 8.419, 6.004], [9.658, 9.838, 5.328], [4.358, 3.107, 6.308], [4.987, 6.878, 5.296], [2.139, 1.494, 8.406], [1.837, 4.783, 10.894], [1.559, 10.446, 6.336], [2.372, 1.116, 10.859], [0.732, 6.16, 6.068], [6.57, 6.749, 5.787], [5.22, 7.958, 9.14], [3.713, 6.039, 5.959], [9.44, 8.628, 7.623], [3.912, 6.239, 7.563], [0.389, 5.934, 15.189], [4.049, 9.14, 9.148], [9.883, 10.085, 12.261], [8.556, 4.02, 8.384], [9.779, 0.637, 7.572], [4.742, 2.513, 10.333], [4.353, 8.436, 16.908], [2.232, 6.563, 5.566], [0.014, 1.966, 10.269], [5.324, 5.261, 9.526], [1.62, 8.782, 11.713], [8.339, 3.256, 9.785], [0.698, 9.389, 12.865], [7.074, 5.351, 5.137], [8.817, 5.601, 8.708], [9.341, 3.395, 12.358], [9.993, 3.36, 5.899], [0.436, 4.864, 10.022], [1.807, 3.971, 12.211], [3.708, 4.437, 5.611], [0.666, 10.093, 9.397], [3.584, 1.677, 6.22], [2.302, 6.355, 11.112], [7.146, 3.866, 5.805], [2.886, 4.223, 9.785], [2.73, 8.315, 9.503], [8.626, 9.865, 9.823], [1.659, 7.712, 10.535], [5.812, 2.971, 5.575], [7.982, 2.714, 19.152], [0.747, 6.668, 23.811], [7.75, 6.667, 23.803], [4.25, 0.049, 22.333], [5.999, 2.713, 23.433], [7.749, 0.05, 22.335], [5.999, 4.184, 22.041], [9.501, 6.712, 21.848], [9.498, 2.713, 23.44], [5.952, 0.444, 18.061], [4.508, 9.511, 18.633], [9.291, 0.487, 17.989], [3.547, 8.684, 15.2], [6.0, 6.711, 21.848], [9.5, 4.184, 22.049], [4.2, 4.348, 18.38], [1.57, 8.32, 16.032], [4.253, 5.455, 20.21], [7.757, 9.652, 18.024], [7.75, 5.298, 22.33], [7.745, 3.861, 23.861], [0.6, 2.763, 19.614], [0.75, 5.3, 22.336], [7.865, 3.119, 16.966], [2.409, 5.486, 18.168], [3.969, 7.952, 19.722], [0.722, 4.143, 18.2], [2.524, 1.588, 19.644], [4.287, 0.293, 20.236], [9.956, 3.223, 16.882], [2.496, 1.464, 21.851], [2.498, 9.437, 22.049], [9.498, 1.461, 19.73], [0.811, 0.323, 20.148], [9.776, 5.554, 18.129], [0.747, 0.051, 22.336], [6.001, 1.461, 21.85], [5.911, 6.742, 19.715], [2.495, 6.715, 21.852], [9.028, 8.167, 18.442], [4.249, 5.299, 22.332], [5.573, 5.846, 17.993], [4.251, 6.666, 23.806], [4.181, 4.215, 16.266], [9.498, 9.435, 22.044], [4.25, 3.858, 23.859], [2.936, 0.282, 18.048], [6.0, 9.433, 22.044], [6.115, 1.79, 19.628], [5.873, 3.063, 17.93], [7.729, 5.937, 20.165], [0.749, 1.418, 23.811], [6.354, 8.548, 19.037], [9.634, 6.729, 19.701], [2.499, 2.712, 23.436], [7.722, 0.332, 20.192], [7.748, 9.109, 23.861], [0.746, 9.11, 23.862], [0.752, 5.39, 20.236], [4.273, 2.778, 19.823], [2.394, 6.696, 19.783], [2.498, 7.963, 23.437], [4.25, 9.108, 23.86], [0.749, 3.861, 23.863], [1.777, 10.407, 13.592], [7.749, 1.418, 23.81], [0.887, 7.894, 19.575], [4.248, 1.416, 23.805], [2.499, 4.185, 22.047], [9.498, 1.464, 21.854], [6.0, 7.961, 23.433], [9.498, 7.962, 23.434], [4.188, 1.082, 12.529], [4.241, 1.963, 16.416], [0.695, 3.705, 14.17], [5.656, 7.332, 12.025], [2.723, 7.041, 14.249], [2.676, 2.243, 14.515], [7.116, 1.951, 15.534], [6.71, 10.113, 14.413], [0.742, 9.556, 17.93], [7.653, 8.971, 16.214], [2.545, 2.915, 17.976], [8.876, 6.759, 16.28], [6.07, 5.482, 13.387], [4.045, 0.122, 14.822], [7.22, 3.484, 13.519], [5.399, 5.937, 15.475], [7.53, 4.735, 15.9]]}, "structure_after_r2SCAN": {"cell_angstrom": [10.5, 10.5, 29.0], "elements": "Si Si Si Si O Si O O O O O O O O Si O Si O O O O Si Si O Si O Si Si O Si O Si O O Si O O Si Si O Si O O O Si O Si O O O O O O O O Si O O O Si O O O O O O Si O O O Si O O O O Hf Hf Hf O O Hf O Hf O Hf O O Hf O O Hf Hf O O Hf Hf O O Hf Hf O O O O Hf O O Hf O Hf O O Hf O O O O O O O Hf O O O O Hf Hf O O O O O Hf Hf O O O O O O O O Hf Hf O Nd Sr Sr O O O Sr Sr O O Sr O O Sr Nd O", "tags": "10110101010010101001100110010000001010010001110011011111001011010101111012222222211112211112212111111122111221212121221211121121221112221212222211111111111111111", "positions_angstrom": [[3.124, 0.966, 13.759], [0.029, 0.477, 6.127], [3.972, 1.175, 10.91], [1.234, 1.098, 9.712], [0.359, 4.674, 5.488], [9.183, 2.578, 11.01], [9.82, 3.483, 7.51], [8.192, 1.328, 11.494], [0.684, 6.24, 7.698], [7.44, 9.348, 12.194], [0.181, 1.954, 5.476], [3.672, 9.9, 7.78], [0.16, 7.416, 9.909], [10.15, 7.222, 5.499], [4.379, 3.863, 9.415], [7.643, 7.976, 5.577], [10.36, 6.034, 9.071], [6.54, 6.491, 7.375], [8.519, 3.264, 5.207], [4.488, 10.252, 10.241], [0.302, 8.182, 13.734], [5.299, 6.483, 8.387], [2.772, 0.63, 7.178], [5.184, 8.248, 14.199], [8.529, 10.226, 11.448], [7.267, 3.893, 7.43], [9.726, 9.904, 8.648], [1.255, 7.261, 14.773], [4.418, 3.445, 7.879], [9.18, 8.419, 6.004], [9.658, 9.838, 5.328], [4.358, 3.107, 6.308], [4.987, 6.878, 5.296], [2.139, 1.494, 8.406], [1.833, 4.777, 10.895], [1.559, 10.446, 6.336], [2.357, 1.133, 10.864], [0.732, 6.16, 6.068], [6.57, 6.749, 5.787], [5.227, 7.969, 9.119], [3.713, 6.039, 5.959], [9.44, 8.628, 7.623], [3.912, 6.239, 7.563], [0.407, 5.968, 15.123], [4.03, 9.121, 9.144], [10.002, 10.177, 12.222], [8.556, 4.02, 8.384], [9.779, 0.637, 7.572], [4.728, 2.501, 10.302], [4.314, 8.466, 16.847], [2.232, 6.563, 5.566], [0.005, 1.979, 10.236], [5.342, 5.253, 9.51], [1.689, 8.839, 11.626], [8.329, 3.259, 9.779], [0.786, 9.409, 12.812], [7.074, 5.351, 5.137], [8.817, 5.601, 8.708], [9.362, 3.447, 12.327], [9.993, 3.36, 5.899], [0.435, 4.853, 10.01], [1.822, 3.935, 12.193], [3.708, 4.437, 5.611], [0.677, 10.094, 9.374], [3.584, 1.677, 6.22], [2.252, 6.352, 11.137], [7.146, 3.866, 5.805], [2.895, 4.261, 9.776], [2.729, 8.244, 9.435], [8.649, 9.872, 9.839], [1.661, 7.705, 10.51], [5.812, 2.971, 5.575], [7.991, 2.796, 19.071], [0.761, 6.754, 23.728], [7.765, 6.754, 23.721], [4.264, 0.135, 22.25], [6.013, 2.8, 23.351], [7.764, 0.137, 22.252], [6.014, 4.27, 21.958], [9.516, 6.798, 21.765], [9.513, 2.799, 23.357], [5.945, 0.525, 17.949], [4.52, 9.581, 18.552], [9.314, 0.572, 17.91], [3.538, 8.768, 15.142], [6.015, 6.798, 21.765], [9.514, 4.27, 21.967], [4.218, 4.443, 18.294], [1.548, 8.381, 15.941], [4.271, 5.538, 20.122], [7.771, 9.747, 17.96], [7.764, 5.385, 22.248], [7.76, 3.947, 23.778], [0.6, 2.846, 19.506], [0.764, 5.387, 22.253], [7.861, 3.239, 16.917], [2.426, 5.58, 18.078], [3.982, 8.038, 19.653], [0.743, 4.248, 18.118], [2.528, 1.675, 19.562], [4.311, 0.373, 20.143], [9.962, 3.342, 16.784], [2.51, 1.55, 21.768], [2.513, 9.523, 21.967], [9.509, 1.544, 19.652], [0.826, 0.413, 20.058], [9.789, 5.654, 18.043], [0.762, 0.137, 22.254], [6.016, 1.547, 21.768], [5.923, 6.83, 19.638], [2.51, 6.801, 21.77], [9.037, 8.269, 18.39], [4.264, 5.386, 22.249], [5.598, 5.937, 17.91], [4.265, 6.752, 23.723], [4.19, 4.293, 16.182], [9.513, 9.522, 21.962], [4.264, 3.945, 23.776], [2.962, 0.387, 17.95], [6.014, 9.519, 21.961], [6.107, 1.858, 19.551], [5.866, 3.132, 17.856], [7.741, 6.025, 20.081], [0.763, 1.504, 23.728], [6.357, 8.635, 18.953], [9.647, 6.811, 19.621], [2.514, 2.799, 23.354], [7.728, 0.414, 20.097], [7.762, 9.196, 23.778], [0.76, 9.197, 23.779], [0.768, 5.465, 20.143], [4.276, 2.859, 19.745], [2.411, 6.778, 19.708], [2.512, 8.049, 23.355], [4.264, 9.194, 23.777], [0.764, 3.947, 23.781], [1.906, 10.35, 13.598], [7.764, 1.504, 23.727], [0.906, 7.968, 19.486], [4.263, 1.503, 23.722], [2.514, 4.272, 21.964], [9.513, 1.55, 21.771], [6.014, 8.048, 23.351], [9.513, 8.048, 23.351], [4.205, 1.114, 12.517], [4.219, 2.031, 16.428], [0.698, 3.725, 14.183], [5.781, 7.413, 12.053], [2.775, 7.066, 14.226], [2.655, 2.257, 14.525], [7.15, 2.061, 15.49], [6.715, 10.237, 14.412], [0.752, 9.634, 17.855], [7.681, 9.06, 16.152], [2.566, 3.0, 17.894], [8.897, 6.86, 16.2], [6.091, 5.584, 13.371], [4.131, 0.224, 14.846], [7.258, 3.634, 13.543], [5.374, 6.035, 15.451], [7.493, 4.865, 15.859]]}, "notes_on_the_results": {"known_limit": "Where our DFT code holds a lanthanide's 4f shell in the core, it uses pslibrary's PAW files with an added f projector. That projector was set by agreement with VASP, so a repeat in VASP isn't wholly independent. "}, "run_times": ["melt and quench of 2 cells with the learned potential PET-MAD, 64 runs (161 atoms): 1,930 to 5,712 s each on 4 vCPUs (AMD EPYC, Intel Xeon).", "r²SCAN relaxation in our DFT code, 128 runs (161 atoms): 146 to 1,354 s each on 16 vCPUs (AMD EPYC, Intel Xeon).", "HSE06 single point in our DFT code, 4 runs (161 atoms): 535 to 1,103 s each on 16 vCPUs (AMD EPYC, Intel Xeon)."]}